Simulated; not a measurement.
{"formula": "Sr2MgWO6", "space_group": "I4/m", "property": "electronic permittivity and Born charges", "method": {"name": "HSE06 perturbation theory, with the ions held, on the structure from r²SCAN", "program": "dft", "known_error": "In our tests of HSE06 on 19 crystals without moments, the electronic permittivity was typically 2% from the measured one, and at worst 35% too low."}, "notes": ["The indices and the reflectance, at normal incidence, hold well below the gap and above the vibrations, and the polarisability is by Clausius and Mossotti's relation. A single permittivity is a mean over directions, and the single index and the reflectance follow from the mean electronic permittivity. The principal indices are listed lowest first, and the birefringence is their spread.", "Tensors have x along a and y in the plane of a and b, and a Born tensor is that of the atom at its site's listed position, with a row for each direction of the field. An element's sites are numbered in the structure's order.", "The structure's stability wasn't tested in HSE06.", "The values leave out spin–orbit coupling.", "The remaining notes are on the crystal's structure and ground state.", "In a wide-gap oxide of Ti, V, Nb, Ta, Mo or W, the gap in r²SCAN is typically 0 to 15% below the measured edge of absorption, by our tests."], "values": {"electronic_permittivity": 3.87, "refractive_index": 1.97, "principal_refractive_indices": [1.965, 1.965, 1.974], "birefringence": 0.01, "reflectance_below_the_gap": 0.106, "electronic_polarisability_Å3_per_formula_unit": 14.4, "electronic_permittivity_tensor": [[3.86, 0, 0], [0, 3.86, 0], [0, 0, 3.9]], "born_charges_e": [{"site": "Sr", "mean": 2.55, "tensor": [[2.51, -0.07, 0], [0.07, 2.51, 0], [0, 0, 2.63]]}, {"site": "Mg", "mean": 2.75, "tensor": [[2.74, 0.18, 0], [-0.18, 2.74, 0], [0, 0, 2.77]]}, {"site": "W", "mean": 6.76, "tensor": [[6.77, 0.05, 0], [-0.05, 6.77, 0], [0, 0, 6.73]]}, {"site": "O1", "mean": -2.43, "tensor": [[-1.78, -0.05, 0], [0.05, -1.78, 0], [0, 0, -3.72]]}, {"site": "O2", "mean": -2.44, "tensor": [[-3.12, -0.94, 0], [-0.95, -2.36, 0], [0, 0, -1.83]]}]}, "structure": {"cell": {"a": 5.57, "c": 7.971}, "sites": [["Sr", "4d", 0, 0.5, 0.25], ["Mg", "2a", 0, 0, 0], ["W", "2b", 0, 0, 0.5], ["O", "4e", 0, 0, 0.259], ["O", "8h", 0.2237, 0.2946, 0]], "relaxed_in": "r²SCAN", "starting_structure": "a calculated one from the Materials Project"}, "ground_state": {"method": "r²SCAN", "program": "dft", "energy_above_hull_meV_per_atom": 0, "magnetic_order": "none"}, "run_times": {"this_property": ["HSE06 single point (10 atoms, 3×3×3 k-mesh): 7 s on 16 vCPUs (AMD EPYC).", "HSE06 DFPT permittivity and Born charges with their ground state (10 atoms, 3×3×3 k-mesh, 4×4×4 k-mesh for the field's response in a reduced basis, 3×3×3 k-mesh for the exact exchange in that response): 3.9 min on 16 vCPUs (AMD EPYC).", "Together these used 64 vCPU-minutes."]}}